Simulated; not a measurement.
{"formula": "Ca2AuGa", "space_group": "Amm2", "property": "orbital make-up of the electronic states", "method": {"name": "r²SCAN, with Löwdin's projections of the states", "program": "our DFT code", "known_error": "In our tests on 61 crystals, our DFT code and VASP agreed within 0.05 eV on a centre and 1 point on a share nine times in ten, but another choice of orbitals often changes a share by 10 to 60% of itself, and typically moves a centre by 0.1 eV, or by 0.3 for an early metal's d and 0.7 for a metal's p."}, "notes": ["Our DFT code projects the states on free atoms' orbitals, made orthogonal by Löwdin's method, and our own script averages over energy, so counts and shares are approximate.", "A shell's centre is the mean energy of the middle 80% of its filled states, over all its element's atoms, and its marks are the means around their 10% and 90% points. Its count includes its share of the bonds, so a formally empty shell has one too.", "Energies are from the Fermi level, and states are counted down to −12 eV, or −17 for Ga 4s and Ga 4p. A shell may have gaps between its marks, so its centre is a mean and needn't be a level. Weight in a distant band can pull a mark far out, and the centre too.", "Densities of states are of both spins, and are converged to about 5%, except beside narrow peaks and in dips. Those at the Fermi level are averaged over about 0.1 eV, so beside a steep edge they take in its tail.", "The rest of the states lies in shells that aren't named, such as most elements' outer s, or in no orbital, as between the atoms. Most metals' empty p shells aren't projected on, so their neighbours' counts and shares take in part of that weight.", "The empty d shell of Ca is projected on for the shares, and not for the counts.", "The d shell of Ca is wide enough to take in part of the neighbours' states, so its weight at the Fermi level can be too high.", "These states are calculated without spin–orbit coupling, which would split Au 5d."], "values": {"filled_shells": {"Au 5d": {"electrons_per_atom": 9.8, "centre_eV": -4.9, "lower_mark_eV": -5.3, "upper_mark_eV": -4.3}, "Ga 4s": {"electrons_per_atom": 1.6, "centre_eV": -6.1, "lower_mark_eV": -7.8, "upper_mark_eV": -2.4}, "Ga 4p": {"electrons_per_atom": 3.1, "centre_eV": -1.8, "lower_mark_eV": -5.0, "upper_mark_eV": -0.3}}, "states_at_the_fermi_level_per_eV_per_atom": 0.84, "mean_states_per_eV_per_atom_in_ranges_from_the_fermi_level": {"−1.5 to 0 eV": 0.49, "−0.3 to 0 eV": 0.63, "0 to 0.3 eV": 0.84, "0 to 1.5 eV": 0.6}, "shares_at_the_fermi_level_percent": {"Ca 3d": 40, "Ga 4p": 34, "Au 5d": 3, "Ga 4s": 1, "the rest": 22}, "states_at_the_fermi_level_per_eV_per_atom_of_its_element": {"Ca 3d": 0.67, "Au 5d": 0.093, "Ga 4s": 0.03, "Ga 4p": 1.15}}, "structure": {"cell": {"a": 4.513, "b": 4.158, "c": 10.976}, "sites": [["Ca", "2a", 0, 0, 0], ["Ca", "2b", 0.5, 0, 0.2894], ["Au", "2a", 0, 0, 0.7093], ["Ga", "2b", 0.5, 0, 0.5797]], "relaxed_in": "r²SCAN", "starting_structure": "a calculated one from the Open Quantum Materials Database"}, "ground_state": {"method": "r²SCAN", "program": "our DFT code", "energy_above_hull_meV_per_atom": 46, "magnetic_order": "none"}, "notes_on_the_results": {"notes": ["Within 1.5 eV of the Fermi level the density of states, per eV and atom and averaged over about 0.1 eV, is highest (0.88) at +0.05 eV. It stays above half of that from −0.93 to +1.13 eV. Within 1.5 eV of the Fermi level it is lowest (0.35) at the lower end of that range."]}, "run_times": {"this_property": ["Our DFT code, r²SCAN single point with density of states, 2 runs (4 atoms, 648 k-points, 4,335-point k-mesh for the density of states): 26 to 39 s each on 16 vCPUs.", "Of these, the runs added for the analysis of the shells (methods run: r²SCAN) used 10 vCPU-minutes.", "Of these, the runs added for the analysis of the Fermi level (methods run: r²SCAN) used 6.9 vCPU-minutes.", "A calculation may also rest on runs that weren't added for it."]}}